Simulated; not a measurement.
{"formula": "NaLu(SO4)2", "space_group": "P2_1/m", "property": "spin–orbit splittings at the band edges", "method": {"name": "r²SCAN with spin–orbit coupling", "program": "dft", "known_error": "In our tests on 11 semiconductors with no atom heavier than tellurium, r²SCAN's split-off energies were typically 5% under the measured ones (in Carrier and Wei, arXiv:cond-mat/0403409), while its gaps are usually too narrow, and its spin splittings have had only one test against measurement (Sakano et al., arXiv:1205.3005)."}, "notes": ["The bands, and so the gap, were made self-consistent with spin–orbit coupling, with no atom moved.", "The crystal has an inversion, which with time reversal keeps every level twofold, so no band's spins are split.", "r²SCAN puts lutetium's filled 4f level too high, so it may form the valence top here or mix into it, where a real crystal's doesn't.", "Coordinates of k are in the reciprocal axes of the conventional cell.", "The remaining notes are on the crystal's structure and ground state.", "The gap in r²SCAN is typically 20 to 30% too narrow, by our tests."], "values": {"r²SCAN_gap_without_the_coupling_eV": 6.63, "r²SCAN_gap_with_the_coupling_eV": 6.63, "valence_top_at": "near k = (0.5, 0.08, 0)", "conduction_bottom_at": "Γ", "valence_spin_splitting_meV": 0, "valence_spin_splitting_coefficient_α_eV_Å": 0, "conduction_spin_splitting_meV": 0, "conduction_spin_splitting_coefficient_α_eV_Å": 0}, "structure": {"cell": {"a": 4.637, "b": 6.8, "c": 9.552, "beta": 97.32}, "sites": [["Na", "2e", 0.1222, 0.25, 0.3511], ["Lu", "2e", 0.1451, 0.25, 0.8216], ["S", "2e", 0.6383, 0.25, 0.072], ["S", "2e", 0.6598, 0.25, 0.5941], ["O", "2e", 0.3173, 0.25, 0.06], ["O", "2e", 0.3542, 0.25, 0.6256], ["O", "2e", 0.6617, 0.25, 0.4426], ["O", "2e", 0.709, 0.25, 0.9232], ["O", "4f", 0.1831, 0.5784, 0.3349], ["O", "4f", 0.2395, 0.5749, 0.8523]], "relaxed_in": "r²SCAN", "starting_structure": "a guess, made by putting other elements into another crystal's structure, and relaxing or resizing it with learned potentials"}, "ground_state": {"method": "r²SCAN", "program": "dft", "energy_above_hull_meV_per_atom": 0, "magnetic_order": "none"}, "notes_on_the_results": {"notes": ["Without the coupling, neither edge is a threefold level that lies clear of the other bands, so no split-off energy is given."]}, "run_times": {"this_property": ["r²SCAN+SOC single point with band energies (24 atoms, 30 k-points, with a search for the band edges over many further k-points): 15 s on 16 vCPUs (AMD EPYC)."]}}